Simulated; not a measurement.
{"what": "The least recoil energy that knocks Br off a surface, as in sputtering and in the ion step of plasma atomic layer etching", "surface": "Si(100)-(2×1), with one H on each dimer atom, then modified (H replaced by Br: 8 in the cell, or 6.8 per nm²)", "kick": "It's given to the Br atom, along the outward normal.", "series": "Other records change the material, its ending, the modifier, its coverage, the kicked atoms or the angle.", "method": "Born–Oppenheimer molecular dynamics in plane-wave PAW DFT, with r²SCAN in VASP, a cutoff of 400 eV and no dipole correction. It has a shifted 2×2 mesh, Gaussian smearing of 0.08 eV, whose free energy it follows, and the PAW files Br, H and Si.", "search": "The kicked atoms are given one common velocity, and the rest start still, at 0 K. Velocity Verlet moves them on VASP's forces, with no thermostat and a time step that keeps each move under about 0.1 Å. As bonds stretch, the electrons are solved again from spin-polarised starts, and a lower state is taken. A trial near the threshold then goes back to about where that state became the lower. The energy that it still gains is added to the outward motion of the kicked atoms and their ligands. A trial ends once the leading atom has turned back, or has come clear, with whatever it carries, by 2.5 Å more than the covalent radii's sum and at least 4 Å, or by 0.8 Å less once it's over the whole slab and pulled by under 0.2 eV/Å. One that does neither in 1.6 ps or 700 steps, or that nears the slab's next image, counts as not leaving. One that is clear counts as leaving if it has energy to spare. That is its kinetic energy along the normal, less the binding that remains and the numerical drift of the total energy, of which a hot molecule, or one with atoms that weren't kicked, is charged only its rise's share. The binding comes from the slab and the fragment calculated apart, each neutral and as it stands. Kicks are tried until one that takes it off and one that doesn't lie within 6%. That assumes that a stronger kick never does less, which can fail where the atom runs into others or can take them with it. Where that seemed likely, a weaker kick was tried too.", "limits": "This is one site and one direction, and counts only the first flight. What leaves is taken to be neutral, and the electrons stay in their lowest state that was found. Their total spin is free to change, which a real flight may be too quick for, and would then cost more. There are no vibrations, which would spread the threshold, and no spin–orbit coupling, which would lower it for a heavy open-shell atom. It isn't the ion energy at which sputtering begins, since an ion passes on only part of its energy, and that has to be turned outwards.", "check_against_measurements": "Three thresholds in r²SCAN were checked against electron-beam damage. A threshold's largest part is the energy to free an atom, which was checked by 24 elements' cohesive energies, without zero-point or spin–orbit terms. In r²SCAN those are a mean of 0.36 eV (6%) off, and the differences between elements 0.51 eV (25%), of which 94% have the right sign. The three thresholds meet the marks that were set beforehand, but those differences miss theirs, of 20%, so a comparison between elemental solids is rough. Its bonds to other elements weren't checked.", "slab": "Br₈H₁₆Si₅₆, over 118 Å². The slab was cut from the bulk crystal, with 7 atomic layers and an H-capped back. The lowest 2 layers and their H are held. Of the surface before its modification: This is the flat monohydride, whereas a wafer that was last cleaned in HF is rougher and richer in H. The modified layer is the lowest, in r²SCAN+rVV10 in our DFT code, of those that learned potentials proposed after 9,938 trial structures. A plasma leaves a layer that is less ordered, and often thicker. Its lattice is r²SCAN+rVV10's, from our DFT code. Its free atoms were relaxed in r²SCAN in VASP, to a largest force of 0.04 eV/Å.", "threshold_in_r²SCAN": {"eV": 4.76, "between_eV": [4.609, 4.862], "found": "where the spare energy vanishes, by interpolation", "the_Br_leaves_just_above_it_as": "Br", "ratio_to_the_frozen_removal_energy": 1.35}, "the_kicked_atoms": {"about": "In r²SCAN, before the kick. Bonds are judged by distance, up to 1.25 times the covalent radii's sum, but none is counted between a compound's cations, and only one for an H on a non-metal. Bader's charges scatter by about 0.1 e between like atoms, and divide a bond between the host's own atoms unreliably.", "kicked_mass_Da": 79.9, "depth_of_the_Br_under_the_highest_atom_Å": 0.0, "bonds_to_the_rest_Å": {"Br–Si": [2.22]}, "Bader_charges_e": {"the_kicked_Br": -0.65, "mean_of_the_atoms_that_hold_it": {"Si": 0.59}}, "the_slab's_gap_on_these_k_points_eV": 1.52}, "frozen_removal_energy": {"about": "The energy to take the kicked atoms far away with every atom frozen, theirs and the slab's, as single points on the r²SCAN structure. The slab and the free atoms are each neutral, and each the lowest that a few starting spins led to. The other methods start from r²SCAN's electronic states, and only rVV10 has long-range dispersion. Nothing relaxes, so it's more than a desorption energy.", "eV": {"r²SCAN": 3.53, "r²SCAN+rVV10": 3.69, "PBEsol": 3.74, "RPBE": 3.1, "HSE06": 3.45}, "the_methods": "agree that it costs energy", "spread_eV": 0.64, "spread_%_of_r²SCAN's": 18.3, "moments_in_r²SCAN_μB": {"free Br": 1, "the slab that is left": 1.0}}, "trials_in_r²SCAN": [{"kick_eV": 4.609, "outcome": "Br comes clear, but would fall back", "after_fs": 175, "steps_calculated": 48, "highest_rise_Å": 2.78, "kinetic_energy_along_the_normal_eV": 0.21, "binding_that_remains_eV": 0.4, "spare_eV": -0.23, "gained_by_changes_of_spin_state_eV": 0.02, "drift_of_the_total_energy_%_of_the_kick": 0.8}, {"kick_eV": 4.862, "outcome": "Br leaves", "after_fs": 153, "steps_calculated": 43, "highest_rise_Å": 2.89, "kinetic_energy_along_the_normal_eV": 0.5, "binding_that_remains_eV": 0.31, "spare_eV": 0.15, "gained_by_changes_of_spin_state_eV": 0.02, "drift_of_the_total_energy_%_of_the_kick": 0.8}, {"kick_eV": 5.236, "outcome": "Br leaves", "after_fs": 122, "steps_calculated": 36, "highest_rise_Å": 2.79, "kinetic_energy_along_the_normal_eV": 0.99, "binding_that_remains_eV": 0.27, "spare_eV": 0.68, "gained_by_changes_of_spin_state_eV": 0.04, "drift_of_the_total_energy_%_of_the_kick": 0.8}], "the_slowest_flight_that_left": {"about": "In r²SCAN, after the kick of 4.862 eV. The rise, the kinetic energy and the pull are along the normal, for the centre of mass of the kicked atoms with any ligands that hung on them, less any that have broken away. Their moment is that within the PAW spheres, which hold only part of it.", "columns": ["fs", "rise_Å", "kinetic_energy_eV", "the_cell's_potential_energy_eV", "pull_back_eV_per_Å", "moment_μB"], "rows": [[16.17, 0.53, 3.98, 0.81, 2.33, 0.0], [34.9, 1.06, 2.75, 1.82, 2.22, 0.0], [53.61, 1.5, 1.83, 2.7, 1.97, 0.0], [81.43, 2.0, 0.97, 3.6, 1.4, 0.0], [121.18, 2.53, 0.59, 3.83, 0.34, 0.46]], "hardest_pull_eV_per_Å": 2.36, "at_a_rise_of_Å": 0.71, "as_Br_comes_clear": {"angle_from_the_normal_deg": 18, "kinetic_energy_of_its_sideways_motion_eV": 0.05, "kinetic_energy_of_the_slab_eV": 0.67, "largest_move_of_an_atom_of_the_slab_Å": 0.34}}, "least_energy_of_a_particle_that_could_give_the_kick": {"about": "By the kinematics of one elastic head-on collision, from the r²SCAN threshold. They hold only for one direct hit from behind the atom, as by an electron that has crossed a thin foil, and aren't thresholds for a plasma's ions.", "an_ion_eV": {"He": 26.2, "Ne": 7.39, "Ar": 5.36, "Kr": 4.76, "Xe": 5.06}, "an_electron_keV": 151.0}, "tests_of_the_method": {"The frozen removal energy in r²SCAN on a Γ-centred 3×3 mesh": {"eV": 3.53, "difference_eV": 0.0, "difference_%": 0.0}}, "structure": {"about": "In Å, with atoms counted from 0.", "cell": [[10.872, 0.0, 0.0], [0.0, 10.872, 0.0], [0.0, 0.0, 25.0]], "symbols": ["Si", "Si", "Si", "Si", "Si", "Si", "Si", "Si", "Si", "Si", "Si", "Si", "Si", "Si", "Si", "Si", "H", "H", "H", "H", "H", "H", "H", "H", "H", "H", "H", "H", "H", "H", "H", "H", "Si", "Si", "Si", "Si", "Si", "Si", "Si", "Si", "Si", "Si", "Si", "Si", "Si", "Si", "Si", "Si", "Si", "Si", "Si", "Si", "Si", "Si", "Si", "Si", "Si", "Si", "Si", "Si", "Si", "Si", "Si", "Si", "Si", "Si", "Si", "Si", "Si", "Si", "Si", "Si", "Br", "Br", "Br", "Br", "Br", "Br", "Br", "Br"], "positions": [[5.436, 5.436, 2.928], [8.154, 8.154, 2.928], [5.436, 0.0, 2.928], [8.154, 2.718, 2.928], [0.0, 5.436, 2.928], [2.718, 8.154, 2.928], [0.0, 0.0, 2.928], [2.718, 2.718, 2.928], [9.513, 6.795, 4.287], [1.359, 9.513, 4.287], [9.513, 1.359, 4.287], [1.359, 4.077, 4.287], [4.077, 6.795, 4.287], [6.795, 9.513, 4.287], [4.077, 1.359, 4.287], [6.795, 4.077, 4.287], [4.63, 4.63, 2.006], [6.242, 6.242, 2.006], [7.348, 7.348, 2.006], [8.959, 8.959, 2.006], [4.632, 10.068, 2.0], [6.239, 0.804, 2.0], [7.35, 1.914, 2.0], [8.957, 3.522, 2.0], [0.804, 6.239, 2.0], [10.068, 4.632, 2.0], [3.522, 8.957, 2.0], [1.914, 7.35, 2.0], [0.806, 0.806, 2.006], [10.066, 10.066, 2.006], [1.912, 1.912, 2.006], [3.524, 3.524, 2.006], [8.175, 5.414, 5.644], [0.022, 8.132, 5.644], [8.131, 0.022, 5.643], [10.849, 2.74, 5.643], [2.696, 5.458, 5.643], [5.414, 8.176, 5.643], [2.74, 10.85, 5.644], [5.458, 2.696, 5.644], [1.359, 6.794, 7.078], [4.077, 9.512, 7.078], [1.359, 1.36, 6.921], [4.077, 4.078, 6.922], [6.794, 6.795, 6.922], [9.512, 9.513, 6.921], [6.796, 1.359, 7.078], [9.513, 4.077, 7.078], [0.0, 5.435, 8.476], [2.718, 8.153, 8.474], [-0.001, 0.001, 8.24], [2.718, 2.719, 8.241], [5.435, 5.437, 8.243], [8.152, 8.155, 8.243], [5.437, 0.0, 8.474], [8.154, 2.718, 8.476], [4.143, 6.73, 9.726], [6.859, 9.446, 9.726], [4.011, 1.425, 9.721], [6.729, 4.142, 9.722], [9.446, 6.86, 9.722], [1.292, 9.579, 9.72], [9.579, 1.292, 9.724], [1.426, 4.01, 9.725], [3.224, 4.931, 10.934], [5.941, 7.649, 10.938], [2.215, 0.502, 10.93], [4.931, 3.221, 10.931], [7.649, 5.94, 10.932], [10.367, 8.658, 10.931], [8.659, 10.365, 10.934], [0.507, 2.21, 10.933], [2.739, -0.021, 13.023], [8.172, 5.418, 13.027], [-0.006, 2.725, 13.032], [13.582, 5.448, 13.031], [8.145, 10.881, 13.032], [5.45, 2.702, 13.027], [5.436, 8.158, 13.042], [10.889, 8.139, 13.026]], "held_atoms": [0, 1, 2, 3, 4, 5, 6, 7, 8, 9, 10, 11, 12, 13, 14, 15, 16, 17, 18, 19, 20, 21, 22, 23, 24, 25, 26, 27, 28, 29, 30, 31], "kicked_atoms": [78], "direction_of_the_kick": [0, 0, 1], "moves_of_over_0.2_Å_by_the_end_of_the_trial_at_4.862_eV": {"Si 68": [0.05, -0.05, 0.3], "Br 73": [0.14, -0.14, 0.27], "Br 78": [0.3, -0.3, 2.89]}}, "run_times": ["r²SCAN relaxation in VASP (80 atoms): 175 s on 32 vCPUs (Intel Xeon).", "single point in VASP (r²SCAN), 7 runs (79 to 80 atoms): 93 to 338 s each on 32 vCPUs (AMD EPYC, Intel Xeon).", "single points of a free atom or molecule in VASP, in several spin states (r²SCAN) (1 atoms): 54 s on 16 vCPUs (AMD EPYC).", "a leg of a r²SCAN trajectory in VASP, 3 runs (80 atoms): 2,279 to 5,130 s each on 32 vCPUs (AMD EPYC, Intel Xeon).", "single points in VASP (r²SCAN, r²SCAN+rVV10, PBEsol, RPBE), 2 runs (79 to 80 atoms): 148 to 304 s each on 32 vCPUs (AMD EPYC, Intel Xeon).", "single points of a free atom or molecule in VASP, in several spin states (r²SCAN, r²SCAN+rVV10, PBEsol, RPBE) (1 atoms): 83 s on 16 vCPUs (AMD EPYC).", "r²SCAN single point in VASP, with Bader's charges by critic2 (80 atoms): 99 s on 32 vCPUs (AMD EPYC).", "single points in VASP (r²SCAN, HSE06), 2 runs (79 to 80 atoms): 714 to 1,313 s each on 32 vCPUs (Intel Xeon).", "single points of a free atom or molecule in VASP, in several spin states (r²SCAN, HSE06) (1 atoms): 62 s on 16 vCPUs (Intel Xeon)."]}